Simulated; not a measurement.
{"formula": "Ni3P", "space_group": "I-4", "property": "relaxed structure and ground state", "method": {"name": "r²SCAN0", "program": "dft", "in_general": "The crystal is relaxed with density functional theory in a plane-wave PAW code, using r²SCAN0, a hybrid of r²SCAN with a quarter of exact exchange, with spin. DFT starts from a learned potential's guess (PET-MAD or PET-OMat) where that lies near the starting structure, and from the starting structure too where the guess goes far. A few collinear magnetic orders are tried wherever a moment survives, and the relaxation keeps the starting symmetry unless such an order lowers it. All this is at 0 K, for perfectly ordered crystals, without zero-point energy, spin–orbit coupling, a Hubbard U or long-range dispersion forces. Here r²SCAN relaxes each crystal first and searches its magnetic orders. r²SCAN0 then relaxes it again on a coarser k-mesh, and its energy is corrected to the usual mesh by the change that r²SCAN shows between the two. In HSE06, where we tested it, that leaves an error of about 2 meV per atom in an insulator, and up to 20 in a metal. Where both functionals give a crystal no moments and a gap of over 0.15 eV, and r²SCAN shows that the coarser mesh displaces its structure, that is corrected in the same way.", "caveats": ["Elemental Ni's magnetic order and energy are in doubt, since its d orbitals have several states. In our tests in HSE06, a ferromagnet of lower symmetry lay 0.05 eV per atom below the cubic one that was compared."]}, "notes": ["r²SCAN0 began from r²SCAN's result, and ran on a coarser k-mesh. Its energy is corrected to the usual mesh by the change that r²SCAN shows between the two, which in a metal leaves it uncertain by 5 to 20 meV per atom.", "Elemental Ni's magnetic order and energy are in doubt, since its d orbitals have several states. In our tests in HSE06, a ferromagnet of lower symmetry lay 0.05 eV per atom below the cubic one that was compared."], "caution": "Some of these results are doubtful; see the notes after them.", "structure": {"cell": {"a": 8.912, "c": 4.279}, "sites": [["Ni", "8g", 0.0319, 0.1341, 0.2337], ["Ni", "8g", 0.0766, 0.6103, 0.0119], ["Ni", "8g", 0.1679, 0.7197, 0.5101], ["P", "8g", 0.0514, 0.2078, 0.7303]], "relaxed_in": "r²SCAN0", "starting_structure": "a measured one from the Crystallography Open Database", "before_relaxation": {"space_group": "I-4", "cell": {"a": 8.95, "c": 4.385}, "sites": [["Ni", "8g", 0.031, 0.1349, 0.222], ["Ni", "8g", 0.0783, 0.6132, 0.002], ["Ni", "8g", 0.1677, 0.7201, 0.5], ["P", "8g", 0.0458, 0.2131, 0.73]]}}, "values": {"volume_Å3_per_atom": 10.62, "density_g_per_cm3": 8.09, "formation_energy_eV_per_atom": -0.412, "band_gap_eV": 0.0, "magnetic_order": "ferromagnetic", "net_spin_moment_μB_per_formula_unit": 0.85, "largest_atomic_spin_moment_μB": 0.92}, "measured": ["Measured at an unlisted temperature: a = 8.950 Å and c = 4.385 Å (Skála and Drábek, Mineralogical Magazine, 2003; COD 9011823). The relaxed volume is 3.2% smaller. In the measured cell, the relaxed fractional coordinates put every atom within 0.07 Å of its measured place."], "notes_on_the_results": {"notes": ["Relaxed Ni₃P: space group I-4, 16 atoms in the primitive cell, 10.62 Å³ per atom, 8.09 g/cm³", "Neighbours: Ni1 has 4 P at 2.23 to 2.28 Å and 7 Ni at 2.46 to 2.65 Å. Ni2 has 2 P at 2.25 and 2.32 Å and 12 Ni at 2.39 to 2.88 Å. Ni3 has 3 P (1 at 2.17, 1 at 2.26 and 1 at 2.31 Å) and 10 Ni at 2.48 to 2.79 Å. P has 9 Ni at 2.17 to 2.32 Å.", "Formation energy: −0.412 eV per atom, from fcc Ni (space group Fm-3m, antiferromagnetic in the lowest state that our search found in r²SCAN0, unlike the real metal) and black P (space group Cmce; measured enthalpies start from red P or else from white P, which lies higher).", "Magnetism: ferromagnetic, with a net moment of 0.85 μB per formula unit (μ₀M = 0.234 T). The moments within atomic spheres, whose radii are about 0.4 of each atom's shortest bond and so grow with it, are Ni1 −0.08, Ni2 0.92, Ni3 0.13 μB. r²SCAN gives smaller moments or none. These came from a start with parallel high spins in r²SCAN0, which ended 82 meV per atom below its run from r²SCAN's state, before any atom moved. Opposed spins of that size weren't tried, so they may lie lower.", "The d or f electrons can settle in several states. Started with a U on them, they end 82 meV per atom lower than from the usual start, before r²SCAN0 moves any atom, and that state is given. The U itself isn't in the result. In a magnetic alloy or element, r²SCAN0 has several states of the d orbitals, and one of lower symmetry may lie below this one. In our tests in HSE06 one did in four of eight such metals, by 0.04 to 0.21 eV per atom.", "r²SCAN had relaxed the crystal to 10.63 Å³ per atom.", "Band gap (r²SCAN0): none, so it is a metal."], "on_the_method": {"caveats": ["The U itself isn't in the result. In a magnetic alloy or element, r²SCAN0 has several states of the d orbitals, and one of lower symmetry may lie below this one. In our tests in HSE06 one did in four of eight such metals, by 0.04 to 0.21 eV per atom."]}}, "run_times": {"this_calculation": ["r²SCAN single point, 11 runs (16 atoms): from 16 s (192 k-points, light settings) to 3.5 min (648 k-points) on 4 vCPUs, summing to 11 min.", "r²SCAN single point, 4 runs (spin-polarised): from 26 s (32 atoms, 90 k-points, light settings) to 1.9 min (16 atoms, 648 k-points) on 16 vCPUs, summing to 4.5 min.", "r²SCAN single point (32 atoms, 96 k-points, spin-polarised, light settings): 5 s on one H100 GPU.", "r²SCAN relaxation (16 atoms, 320 k-points, 5 steps): 30 s on 16 vCPUs (AMD EPYC).", "r²SCAN0 single point (16 atoms, 81 k-points): 4.2 min on 16 vCPUs (Intel Xeon).", "r²SCAN0 single point, 2 runs (16 atoms, 81 k-points, spin-polarised): 8.0 to 47 min each on 32 vCPUs (AMD EPYC).", "r²SCAN0 relaxation (16 atoms, 81 k-points, spin-polarised, 6 steps): 86 min on 32 vCPUs (Intel Xeon).", "Together these used 78 vCPU-hours and 5 s of an H100."]}}